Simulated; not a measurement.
{"series": "Ions by the loss of Cl from WCl3X2, in the gas", "what_changes": "the ligand X", "about": "These values are gathered from the members' own records, and the series may have further members that aren't given here. A pair of members is compared in the methods that have both. The methods disagree on it if two put it in opposite orders, each by more than any stated margin, and it's otherwise too close to tell if one is within that margin. Signs are counted likewise. A percentage is null where the mean size is within the margin. Agreement between methods doesn't show that they're right.", "quantities": [{"quantity": "the threshold at 0 K of dissociative attachment, with the electron on what is lost, in eV", "methods_and_checks": ["A threshold is the least energy that an electron has to bring for the parts at rest, with no barrier or resonance calculated, and a negative one means that the step gives out energy. Single points in PySCF, in a triple-zeta basis with diffuse functions (quadruple zeta for CCSD(T)), on ωB97X-D3(BJ) structures, with a shared spin–orbit shift and, unless the value is vertical, zero-point energy. A member may never have been made. Each ion has the lowest form that any start reached. Other isomers weren't searched for, and may lie lower. Thresholds of attachment aren't checked against measurements."], "members": [{"member": "e⁻ + WH2Cl3 → WH2Cl2 + Cl⁻ (X = H)", "note": "WH2Cl3 keeps 1 imaginary mode, of up to 92i cm⁻¹, which pushing the atoms that way didn't remove.", "ωB97M-V": -0.1, "PBE0-D3(BJ)": 0.08, "r²SCAN-D4": 0.12, "B2GP-PLYP-D3(BJ)": 0.13, "CCSD(T)": 0.04}, {"member": "e⁻ + WF2Cl3 → WF2Cl2 + Cl⁻ (X = F)", "ωB97M-V": -0.31, "PBE0-D3(BJ)": -0.13, "r²SCAN-D4": 0.04, "B2GP-PLYP-D3(BJ)": -0.08, "CCSD(T)": -0.2}, {"member": "e⁻ + WCl3Br2 → WCl2Br2 + Cl⁻ (X = Br)", "ωB97M-V": -0.99, "PBE0-D3(BJ)": -0.78, "r²SCAN-D4": -0.71, "B2GP-PLYP-D3(BJ)": -0.66, "CCSD(T)": -0.84}], "agreement": {"margin": 0.05, "all methods": {"on_each_member's_sign": {"agree": 1, "disagree": 1, "too_close_to_tell": 1}, "on_each_pair's_order": {"agree": 3, "disagree": 0}}, "PBE0-D3(BJ) against ωB97M-V": {"on_each_member's_sign": {"agree": 2, "disagree": 1}, "on_each_pair's_order": {"agree": 3, "disagree": 0}, "mean_difference": 0.19, "mean_absolute_difference_as_percent_of_the_mean_size": 40.7, "mean_absolute_difference_in_changes_between_members_as_percent_of_their_mean_size": 3.4}, "r²SCAN-D4 against ωB97M-V": {"on_each_member's_sign": {"agree": 1, "disagree": 1, "too_close_to_tell": 1}, "on_each_pair's_order": {"agree": 3, "disagree": 0}, "mean_difference": 0.283, "mean_absolute_difference_as_percent_of_the_mean_size": 60.7, "mean_absolute_difference_in_changes_between_members_as_percent_of_their_mean_size": 14.6}, "B2GP-PLYP-D3(BJ) against ωB97M-V": {"on_each_member's_sign": {"agree": 2, "disagree": 1}, "on_each_pair's_order": {"agree": 3, "disagree": 0}, "mean_difference": 0.263, "mean_absolute_difference_as_percent_of_the_mean_size": 56.4, "mean_absolute_difference_in_changes_between_members_as_percent_of_their_mean_size": 11.2}, "CCSD(T) against ωB97M-V": {"on_each_member's_sign": {"agree": 2, "disagree": 0, "too_close_to_tell": 1}, "on_each_pair's_order": {"agree": 3, "disagree": 0}, "mean_difference": 0.133, "mean_absolute_difference_as_percent_of_the_mean_size": 28.6, "mean_absolute_difference_in_changes_between_members_as_percent_of_their_mean_size": 4.5}}}, {"quantity": "the threshold at 0 K of dissociative ionisation, in eV", "methods_and_checks": ["A threshold is the least energy that an electron has to bring for the parts at rest, with no barrier or resonance calculated, and a negative one means that the step gives out energy. Single points in PySCF, in a triple-zeta basis with diffuse functions (quadruple zeta for CCSD(T)), on ωB97X-D3(BJ) structures, with a shared spin–orbit shift and, unless the value is vertical, zero-point energy. A member may never have been made. Each ion has the lowest form that any start reached. Other isomers weren't searched for, and may lie lower. The check that follows covers only the members that are marked as within it. On 16 measured thresholds of dissociative ionisation (of halomethanes, three hydrides and three carbonyls), ωB97M-V is off by a mean of 0.25 eV (2.1%), which passes the limit of 3% that was set beforehand, as do its trends."], "members": [{"member": "e⁻ + WH2Cl3 → WH2Cl2⁺ + Cl + 2 e⁻ (X = H)", "note": "WH2Cl3 keeps 1 imaginary mode, of up to 92i cm⁻¹, which pushing the atoms that way didn't remove.", "ωB97M-V": 11.72, "PBE0-D3(BJ)": 11.79, "r²SCAN-D4": 11.8, "B2GP-PLYP-D3(BJ)": 11.72, "CCSD(T)": 11.71}, {"member": "e⁻ + WF2Cl3 → WF2Cl2⁺ + Cl + 2 e⁻ (X = F)", "ωB97M-V": 11.58, "PBE0-D3(BJ)": 11.56, "r²SCAN-D4": 11.6, "B2GP-PLYP-D3(BJ)": 11.54, "CCSD(T)": 11.55}, {"member": "e⁻ + WCl3Br2 → WCl2Br2⁺ + Cl + 2 e⁻ (X = Br)", "ωB97M-V": 10.7, "PBE0-D3(BJ)": 10.65, "r²SCAN-D4": 10.65, "B2GP-PLYP-D3(BJ)": 10.62, "CCSD(T)": 10.63}], "agreement": {"margin": 0.05, "all methods": {"on_each_member's_sign": {"agree": 3, "disagree": 0}, "on_each_pair's_order": {"agree": 3, "disagree": 0}}, "PBE0-D3(BJ) against ωB97M-V": {"on_each_member's_sign": {"agree": 3, "disagree": 0}, "on_each_pair's_order": {"agree": 3, "disagree": 0}, "mean_difference": 0.0, "mean_absolute_difference_as_percent_of_the_mean_size": 0.4, "mean_absolute_difference_in_changes_between_members_as_percent_of_their_mean_size": 11.8}, "r²SCAN-D4 against ωB97M-V": {"on_each_member's_sign": {"agree": 3, "disagree": 0}, "on_each_pair's_order": {"agree": 3, "disagree": 0}, "mean_difference": 0.0167, "mean_absolute_difference_as_percent_of_the_mean_size": 0.4, "mean_absolute_difference_in_changes_between_members_as_percent_of_their_mean_size": 12.7}, "B2GP-PLYP-D3(BJ) against ωB97M-V": {"on_each_member's_sign": {"agree": 3, "disagree": 0}, "on_each_pair's_order": {"agree": 3, "disagree": 0}, "mean_difference": -0.04, "mean_absolute_difference_as_percent_of_the_mean_size": 0.4, "mean_absolute_difference_in_changes_between_members_as_percent_of_their_mean_size": 7.8}, "CCSD(T) against ωB97M-V": {"on_each_member's_sign": {"agree": 3, "disagree": 0}, "on_each_pair's_order": {"agree": 3, "disagree": 0}, "mean_difference": -0.0367, "mean_absolute_difference_as_percent_of_the_mean_size": 0.3, "mean_absolute_difference_in_changes_between_members_as_percent_of_their_mean_size": 5.9}}}, {"quantity": "the threshold at 0 K of dissociative attachment, with the electron on what remains, in eV", "methods_and_checks": ["A threshold is the least energy that an electron has to bring for the parts at rest, with no barrier or resonance calculated, and a negative one means that the step gives out energy. Single points in PySCF, in a triple-zeta basis with diffuse functions (quadruple zeta for CCSD(T)), on ωB97X-D3(BJ) structures, with a shared spin–orbit shift and, unless the value is vertical, zero-point energy. A member may never have been made. Each ion has the lowest form that any start reached. Other isomers weren't searched for, and may lie lower. Thresholds of attachment aren't checked against measurements."], "members": [{"member": "e⁻ + WH2Cl3 → WH2Cl2⁻ + Cl (X = H)", "note": "WH2Cl3 keeps 1 imaginary mode, of up to 92i cm⁻¹, which pushing the atoms that way didn't remove.", "ωB97M-V": 1.67, "PBE0-D3(BJ)": 1.85, "r²SCAN-D4": 2.02, "B2GP-PLYP-D3(BJ)": 1.94, "CCSD(T)": 1.73}, {"member": "e⁻ + WF2Cl3 → WF2Cl2⁻ + Cl (X = F)", "ωB97M-V": 0.66, "PBE0-D3(BJ)": 1.04, "r²SCAN-D4": 1.27, "B2GP-PLYP-D3(BJ)": 0.9, "CCSD(T)": 0.66}, {"member": "e⁻ + WCl3Br2 → WCl2Br2⁻ + Cl (X = Br)", "note": "CCSD(T) is unsure, since its triples move it by 0.63 eV for this value.", "ωB97M-V": 0.2, "PBE0-D3(BJ)": 0.54, "r²SCAN-D4": 0.83, "B2GP-PLYP-D3(BJ)": 0.71, "CCSD(T)": 0.35}], "agreement": {"margin": 0.05, "all methods": {"on_each_member's_sign": {"agree": 3, "disagree": 0}, "on_each_pair's_order": {"agree": 3, "disagree": 0}}, "PBE0-D3(BJ) against ωB97M-V": {"on_each_member's_sign": {"agree": 3, "disagree": 0}, "on_each_pair's_order": {"agree": 3, "disagree": 0}, "mean_difference": 0.3, "mean_absolute_difference_as_percent_of_the_mean_size": 35.6, "mean_absolute_difference_in_changes_between_members_as_percent_of_their_mean_size": 13.6}, "r²SCAN-D4 against ωB97M-V": {"on_each_member's_sign": {"agree": 3, "disagree": 0}, "on_each_pair's_order": {"agree": 3, "disagree": 0}, "mean_difference": 0.53, "mean_absolute_difference_as_percent_of_the_mean_size": 62.8, "mean_absolute_difference_in_changes_between_members_as_percent_of_their_mean_size": 19.0}, "B2GP-PLYP-D3(BJ) against ωB97M-V": {"on_each_member's_sign": {"agree": 3, "disagree": 0}, "on_each_pair's_order": {"agree": 3, "disagree": 0}, "mean_difference": 0.34, "mean_absolute_difference_as_percent_of_the_mean_size": 40.3, "mean_absolute_difference_in_changes_between_members_as_percent_of_their_mean_size": 18.4}, "CCSD(T) against ωB97M-V": {"on_each_member's_sign": {"agree": 3, "disagree": 0}, "on_each_pair's_order": {"agree": 3, "disagree": 0}, "mean_difference": 0.07, "mean_absolute_difference_as_percent_of_the_mean_size": 8.3, "mean_absolute_difference_in_changes_between_members_as_percent_of_their_mean_size": 10.2}}}]}